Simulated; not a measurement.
{"formula": "Ac4NiAl3O12", "space_group": "I4/mmm", "property": "refractive index and optical absorption", "method": {"name": "r²SCAN+U by independent particles, moved to HSE06's gap, without excitons, local fields, phonons or spin–orbit coupling", "program": "dft", "known_error": "We have no test on magnets, and in our tests on 54 other crystals with direct gaps over 1.2 eV, it missed the refractive index measured below the gap by 3% on average."}, "notes": ["The onsets share the error of HSE06's gap. In our tests on 44 magnetic insulators of 3d metals, HSE06 missed the measured gap, mostly an edge of absorption, by 0.7 eV on average, and was usually too wide.", "The remaining notes are on the crystal's structure and ground state.", "In our tests on oxides, the gap in r²SCAN with a U missed measured ones by 0.5 eV on average, and was about as often too wide as too narrow.", "r²SCAN+U can choose the wrong magnetic order, or give one to a crystal that really has none.", "With a U, an order of the d orbitals can distort a crystal far more than it really does."], "caution": "Some of these results are doubtful; see the notes after them.", "structure": {"cell": {"a": 7.701, "c": 7.851}, "sites": [["Ni", "2a", 0, 0, 0], ["Al", "2b", 0, 0, 0.5], ["Al", "4c", 0, 0.5, 0], ["Ac", "8f", 0.25, 0.25, 0.25], ["O", "4d", 0, 0.5, 0.25], ["O", "4e", 0, 0, 0.2638], ["O", "8i", 0.2498, 0, 0], ["O", "8j", 0.2457, 0.5, 0]], "relaxed_in": "r²SCAN+U (U = 2.4 eV on Ni)", "starting_structure": "a calculated one from the Alexandria database"}, "values": {"refractive_index_at_long_wavelengths": 2.14, "electronic_permittivity": 4.6, "refractive_index_at_589_nm": 2.6, "refractive_index_at_589_nm_by_polarisation": {"across c": 2.72, "along c": 2.33}, "birefringence_at_long_wavelengths": 0.171, "birefringence_at_589_nm": 0.397, "abbe_number": null, "onset_of_direct_absorption_at_1_per_μm_eV": 2.09, "onset_above_band_gap_eV": 0.04, "onset_of_direct_absorption_at_10_per_μm_eV": 2.59, "direct_absorption_at_589_nm_per_μm": 4.7, "efficiency_of_an_ideal_solar_cell_0.5_μm_thick_by_direct_absorption_percent": 19.2}, "ground_state": {"method": "r²SCAN+U", "program": "dft", "energy_above_hull_meV_per_atom": 24, "magnetic_order": "antiferromagnetic", "kind_of_order_is_decided_in_this_method": false}, "notes_on_the_results": {"notes": ["Every transition is moved up by 1.38 eV, which makes the least direct gap 2.09 eV, as in HSE06. The band gap in HSE06 is 2.05 eV, and without phonons nothing is absorbed between the two. The calculated cell, of 40 atoms, is nearly 8 copies of a smaller one, whose bands it folds together, so the least direct gap here may be an indirect gap of that smaller cell.", "The transition across r²SCAN+U's least direct gap is forbidden or nearly so: its Kane energy 2|p|²/m is under 0.01 eV. No transition at that point up to 3.0 eV higher has a mean Kane energy of 1 eV.", "Up to 9 eV, the mean ε₂, smoothed by 0.1 eV, has peaks of 0.96 at 2.2 eV, 2.3 at 3.3 eV, 1.4 at 5.2 eV and 0.64 at 6.7 eV.", "Light of 589 nm lies above the direct gap, so the index there is the real part of a complex one, which we haven't tested and which can change fast with the wavelength. The mean index rises by 0.1489 from 656 to 486 nm, for an Abbe number of 10.7, which doesn't count, since the crystal absorbs at or near those wavelengths.", "Sunlight (AM1.5G) offers 13.5 mA/cm² above the band gap of 2.05 eV, of which a film 500 nm thick on a mirror, with no reflection at its front, absorbs 12.0. With only the radiative loss of a perfect absorber with that gap, a film's efficiency would be 19.2%. That is as uncertain as the absorption near the edge.", "The shift exceeds the gap that it corrects, so the strength of the absorption near the edge is uncertain. Where that absorption is strong, the index is uncertain too, even at long wavelengths. In a magnet one shift for all transitions is crude, and those within an ion's own shell, which colour many such crystals, are missing.", "The remaining notes are on the crystal's structure and ground state.", "The crystal's relaxation began in space group Im-3m with 20 atoms in the primitive cell, and didn't keep that symmetry.", "The magnetic order is undecided, since the lowest states are too close to rank with confidence."]}, "run_times": {"this_property": ["HSE06 single point with band energies (40 atoms, 3×3×3 k-mesh, bands at 3 k-points, spin-polarised): 2.6 min on 32 vCPUs (Intel Xeon).", "r²SCAN+U single point with independent-particle optics, 2 runs (40 atoms, 5×5×5 k-mesh, spin-polarised): 61 s (1 k-point for the optics, 156 empty bands) and 43 min (213 empty bands, k·p interpolation between the k-points) on 16 vCPUs (Intel Xeon).", "Together these used 13 vCPU-hours."]}}